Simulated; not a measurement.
{"subject": "A step of wet etching: the Ga–N bond of Ga(OH)₂(H₂O)–NH₂, attacked in water by water, with 3 further water molecules", "context": "The cluster is a free molecule that stands for one site of GaN, with no lattice to hold it. A metal starts with at most four neighbours here, fewer than it has in many solids, and so may react far more easily than its film. Its levels include its uptake of water, which is taken to be fast, so they aren't like for like with a nonmetal's. It can take up only the case's own few waters, which it shares with any second metal, so it may still have too few. The etchant is met in rinses and every aqueous bath. Clusters and etchants are crossed systematically, so this needn't be a workable etch, and one step's rate isn't a film's etch rate.", "cluster_smiles": "[OH][Ga:1]([OH])(<-[OH2])[NH2:2]", "etchant_smiles": "[OH2:3]", "numbered_atoms": "1 is the centre, 2 leaves it, and 3 or an atom like it attacks. Protons on N, O, S and halogens are free to move, so the names are of the starting forms.", "total_charge": 0, "method": {"search": "A learned potential (OrbMol-v2), with a correction for the solvent that we fitted to DFT, searched at random for the complexes, intermediates and saddles, with protons passing directly or by way of the other molecules. It kept only paths on which the named etchant breaks the named bond, though a water may bind the centre too, and which leave the cluster's other bonds whole. So an attack by another of the molecules, on another bond or on a capping group may be faster. Most of that search ran on a quicker network that we taught to copy the potential, which then refined the lowest. A second search tried more of the waters on each metal, and other ways of sharing them and their protons, at the minima and saddles of the likelier paths, and a third did so again at those that then seemed to decide the barrier. DFT converged those that seemed clearly lower, and ωB97M-V chose among them. B3LYP-D4 binds each of a metal's ligands about 10 kJ/mol more weakly than ωB97M-V. That, and its liking for H₃O⁺, were then allowed for in choosing those forms, the paths and the side wells. All structures are closed shells, so no path by way of radicals, or of the solid's own electrons and holes, was searched.", "structures_and_vibrations": "B3LYP-D4 in PySCF, in a C-PCM continuum of water with SMD's radii (but at least 2 Å for metals), then converged the lowest candidates, followed each saddle downhill to both its ends by relaxations in short steps, and gave the vibrations, by differences of its forces. Its basis is def2-SVP on H to F, and def2-TZVP on heavier atoms without the main groups' f functions, with diffuse functions on N, chalcogens and halogens. Every structure, vibration and energy here is from DFT or beyond. ", "energies": "Final energies are single points by PySCF, in the def2-TZVPD basis with density fitting, in SMD's continuum of water at 25 °C, with SMD18's radii for Br and I and at least 2 Å for each metal. Elements past Kr have def2's scalar-relativistic core potentials, and there is no other relativity, no spin–orbit coupling and no counterpoise correction. The second continuum is C-PCM, with 1.2 times the van der Waals radii (1.32 Å for H, and at least 2.4 Å for metals) and no surface tensions. The values in a vacuum are on the same structures. There most ions with two or more negative charges don't bind their last electrons, which only the basis holds in. CCSD(T) is a composite estimate of its basis limit in a vacuum, with ωB97M-V's solvation energy added: Hartree–Fock in quadruple zeta, MP2's correlation extrapolated from triple and quadruple zeta (both by PySCF), and Psi4's DLPNO-CCSD(T) less its local MP2 in triple zeta, with its normal cut-offs, but for a tight one on pairs and looser ones on triples. The bases are jun-cc-pV(n+d)Z for H, B to F and Al to Cl, cc-pwCVnZ for the d block, and aug-cc-pwCVnZ less its highest diffuse shell for the heavier p block, with core potentials from Cu on. The d block's outer cores and the heavier p block's d shells are correlated, and other cores are frozen. On 14 small reactions of ours, the local approximation was 0.014 eV (0.6% of their mean size) from canonical CCSD(T) on average, and at most 0.04 eV (3%), and bound every complex a little too weakly.", "charges_and_bond_orders": "Charges, Wiberg's bond orders (both in intrinsic atomic orbitals) and frontier levels are ωB97M-V's in SMD. Atoms are numbered by their lines in that point's own structure, and angles are in degrees.", "free_energies": "A free energy adds to each method's energy the zero-point and thermal terms of a rigid rotor and harmonic oscillator, with Grimme's free-rotor entropy for soft modes, at 1 mol/L. Each state is the lowest arrangement that was found for it, with no symmetry number or entropy of conformers, so values are for one bond. Changes of conformer and of hydrogen bonds, the moves of protons away from an intermediate's centre or within the reactants' and products' complexes, and a metal's uptake of water are all taken to be fast.", "barriers_and_rates": "The barrier is the largest rise in free energy along the path, from the separate reactants, their complex, or any intermediate that is reached before that rise's top. B3LYP-D4, with estimated thermal terms, judges which minima off the path are so reached. But where such a minimum seemed deep enough to raise the barrier, and its way in lay within about 30 kJ/mol of that top, ωB97M-V at 25 °C settles it for all methods. Every method's barrier is along the path that is lowest by ωB97M-V, which needn't be its own lowest. Rates are Eyring's, with no tunnelling or recrossing. The continuum is that of pure water at 25 °C at every temperature, which is a rough stand-in for a hot or concentrated bath, and its own entropy is counted in the energy. Bringing molecules together costs a gas's entropy here, so a barrier from the separate reactants probably grows too fast with temperature, by roughly 15 kJ/mol in 100 K, and these rates give no reliable activation energy."}, "known_errors": "These calculations missed their check against measurements, in every method. On 31 measured rates of molecules in water, ωB97M-V's barriers are 13 kJ/mol (17%) off on average, which is over a hundredfold in rate. It orders 49 of 53 clearly different pairs of molecules' rates rightly, but its differences are about as far off as the measured ones are large. Against 19 etch rates of Si, Ge and their compounds, each taken as one site's barrier, it's 27 kJ/mol (30%) off, and orders only 16 of 21 clear pairs rightly, so it doesn't predict selectivities. Its 22 activation energies are 30 kJ/mol (51%) too low on average. No molecule tested an oxidation, fluoride's attack on Si, or any bond of Si or Ge but Si–O, and nothing tested HfO₂, ZrO₂, a low-k film or any III–V compound but AlN. For metals, ωB97M-V's barriers are 15 kJ/mol (29%) too low on average for eight exchanges on dissolved Al and Ga. Against nine etch rates of metals' oxides they are 44 (54%) too low, and order only 8 of 14 clear pairs rightly. In our own tests, three new searches in place of the one, with an earlier and less thorough way of following them up, moved 102 barriers by 4 kJ/mol (6%) on average, 13 of them by over 10, and by at most 26. Converging and vibrating the structures again in a triple-zeta basis on every atom moved 21 smaller cases' barriers by 1.2 kJ/mol (1.4%) on average, and by at most 4. The forces leave out the grid's response. Adding it, on a finer grid, moved 34 structures' free energies by 0.3 kJ/mol on average (0.4% of a typical barrier), and by at most 3.", "separate_reactants": {"about": "The zero of every level is the cluster alone at 1 mol/L, and the etchant together with its waters at 13.8 mol/L, which is pure water's 55.3 shared among such clusters, each in the continuum. The cluster's form has NH₃(Ga) and OH(Ga) in place of the named form's NH₂(Ga) and OH₂(Ga), since none was found that is clearly lower by ωB97M-V. Its metal has taken up no more water there, so the other levels include any that it then binds.", "cluster": {"centre": "Ga2", "centre's_charge": 1.38, "centre's_neighbours": [{"atoms": "Ga2–N1", "group": "NH₃, which leaves", "length_ang": 2.02, "bond_order": 0.44, "charge": -0.79, "hydrogen_bonds_accepted": 0}, {"atoms": "Ga2–O3", "group": "OH", "length_ang": 1.849, "bond_order": 0.68, "charge": -0.95, "hydrogen_bonds_accepted": 0, "angle_from_the_leaving_atom": 108}, {"atoms": "Ga2–O4", "group": "OH", "length_ang": 1.847, "bond_order": 0.69, "charge": -0.95, "hydrogen_bonds_accepted": 0, "angle_from_the_leaving_atom": 100}, {"atoms": "Ga2–O5", "group": "OH", "length_ang": 1.847, "bond_order": 0.68, "charge": -0.95, "hydrogen_bonds_accepted": 0, "angle_from_the_leaving_atom": 107}], "highest_filled_eV": -10.715, "lowest_empty_eV": 0.479}, "etchant_with_its_waters": {"molecules": "4 H₂O", "highest_filled_eV": -11.552}}, "mechanism": "hydrolysis, in which the metal's uptake of water isn't counted as a step of its own", "lowest_path_found": [{"point": "the reactants' complex", "molecules": "GaH₆NO₃ + 4 H₂O", "free_energy_at_25_C_kJ_per_mol": {"ωB97M-V": 10.6, "PBE0-D3(BJ)": 5.5, "r²SCAN-D4": 4.4, "LC-ωPBE-D3(BJ)": 12.1, "ωB97M-V in C-PCM": 7.2}, "energy_without_thermal_terms_by_ωB97M-V_kJ_per_mol": -45.3, "centre": "Ga2", "centre's_charge": 1.38, "centre's_neighbours": [{"atoms": "Ga2–N5", "group": "NH₃, which leaves", "length_ang": 1.996, "bond_order": 0.47, "charge": -0.79, "hydrogen_bonds_accepted": 0}, {"atoms": "Ga2–O1", "group": "OH", "length_ang": 1.854, "bond_order": 0.65, "charge": -0.9, "hydrogen_bonds_accepted": 1, "angle_from_the_leaving_atom": 108}, {"atoms": "Ga2–O3", "group": "OH", "length_ang": 1.843, "bond_order": 0.71, "charge": -0.93, "hydrogen_bonds_accepted": 0, "angle_from_the_leaving_atom": 103}, {"atoms": "Ga2–O4", "group": "OH", "length_ang": 1.863, "bond_order": 0.62, "charge": -0.86, "hydrogen_bonds_accepted": 2, "angle_from_the_leaving_atom": 106}]}, {"point": "saddle 1", "what": "Between the two ends of its descents, Ga2–N5 breaks.", "unstable_mode_per_cm": "136i", "that_mode_mostly_changes": ["Ga2–N5"], "free_energy_at_25_C_kJ_per_mol": {"ωB97M-V": 48.6, "PBE0-D3(BJ)": 46.0, "r²SCAN-D4": 39.7, "LC-ωPBE-D3(BJ)": 54.0, "ωB97M-V in C-PCM": 39.5}, "energy_without_thermal_terms_by_ωB97M-V_kJ_per_mol": 1.0, "centre": "Ga2", "centre's_charge": 1.35, "centre's_neighbours": [{"atoms": "Ga2–N5", "group": "NH₃, which leaves", "length_ang": 3.038, "bond_order": 0.1, "charge": -0.84, "hydrogen_bonds_accepted": 1}, {"atoms": "Ga2–O1", "group": "OH", "length_ang": 1.849, "bond_order": 0.64, "charge": -0.9, "hydrogen_bonds_accepted": 1, "angle_from_the_leaving_atom": 70}, {"atoms": "Ga2–O3", "group": "OH", "length_ang": 1.852, "bond_order": 0.65, "charge": -0.89, "hydrogen_bonds_accepted": 1, "angle_from_the_leaving_atom": 84}, {"atoms": "Ga2–O4", "group": "OH", "length_ang": 1.838, "bond_order": 0.7, "charge": -0.94, "hydrogen_bonds_accepted": 0, "angle_from_the_leaving_atom": 86}, {"atoms": "Ga2–O7", "group": "OH₂", "length_ang": 1.978, "bond_order": 0.42, "charge": -0.71, "hydrogen_bonds_accepted": 0, "angle_from_the_leaving_atom": 167}]}, {"point": "the products' complex", "molecules": "GaH₄O₄⁻ + NH₄⁺ + 3 H₂O", "free_energy_at_25_C_kJ_per_mol": {"ωB97M-V": 11.7, "PBE0-D3(BJ)": 5.4, "r²SCAN-D4": 1.0, "LC-ωPBE-D3(BJ)": 13.3, "ωB97M-V in C-PCM": 3.7}, "energy_without_thermal_terms_by_ωB97M-V_kJ_per_mol": -44.8, "centre": "Ga2", "centre's_charge": 1.36, "centre's_neighbours": [{"atoms": "Ga2–N5", "group": "NH₄, which leaves", "length_ang": 3.661, "bond_order": 0, "charge": -0.62, "hydrogen_bonds_accepted": 0}, {"atoms": "Ga2–O1", "group": "OH", "length_ang": 1.853, "bond_order": 0.69, "charge": -0.94, "hydrogen_bonds_accepted": 0}, {"atoms": "Ga2–O3", "group": "OH", "length_ang": 1.882, "bond_order": 0.58, "charge": -0.86, "hydrogen_bonds_accepted": 2}, {"atoms": "Ga2–O4", "group": "OH", "length_ang": 1.87, "bond_order": 0.62, "charge": -0.91, "hydrogen_bonds_accepted": 1}, {"atoms": "Ga2–O9", "group": "OH", "length_ang": 1.866, "bond_order": 0.62, "charge": -0.91, "hydrogen_bonds_accepted": 1}]}], "barrier": {"at_25_C_kJ_per_mol": {"ωB97M-V": 48.6, "PBE0-D3(BJ)": 46.0, "r²SCAN-D4": 39.7, "LC-ωPBE-D3(BJ)": 54.0, "ωB97M-V in C-PCM": 39.5}, "range_over_the_methods_kJ_per_mol": 14.5, "that_range_as_percent_of_ωB97M-V's_barrier": 30, "by_ωB97M-V_it_runs": "from the separate reactants to saddle 1", "its_parts_by_ωB97M-V_kJ_per_mol": {"energy_in_a_vacuum": -68.3, "the_continuum": 69.3, "zero_point_energy": 3.3, "thermal_enthalpy": -1.0, "minus_T_times_entropy": 45.2}, "the_same_rise_by_the_structures'_B3LYP-D4_kJ_per_mol": 44.8}, "rates": [{"celsius": 25, "barrier_by_ωB97M-V_kJ_per_mol": 48.6, "log10_of_the_rate_per_second_in_pure_water": {"ωB97M-V": 4.3, "PBE0-D3(BJ)": 4.7, "r²SCAN-D4": 5.8, "LC-ωPBE-D3(BJ)": 3.3, "ωB97M-V in C-PCM": 5.9}}, {"celsius": 80, "barrier_by_ωB97M-V_kJ_per_mol": 57.6, "log10_of_the_rate_per_second_in_pure_water": {"ωB97M-V": 4.4, "PBE0-D3(BJ)": 4.7, "r²SCAN-D4": 5.7, "LC-ωPBE-D3(BJ)": 3.5, "ωB97M-V in C-PCM": 5.7}}, {"celsius": 160, "barrier_by_ωB97M-V_kJ_per_mol": 70.7, "log10_of_the_rate_per_second_in_pure_water": {"ωB97M-V": 4.4, "PBE0-D3(BJ)": 4.7, "r²SCAN-D4": 5.5, "LC-ωPBE-D3(BJ)": 3.8, "ωB97M-V in C-PCM": 5.5}}], "net_reaction": {"about": "That bond's reaction with the neutral reagent, between separate molecules in the continuum with no explicit water, each at 1 mol/L but for water, which is pure. The form of [NH2][Ga]([OH])([OH])<-[OH2] that is used has NH₃(Ga) and OH(Ga) in place of the named form's NH₂(Ga) and OH₂(Ga), since none was found that is clearly lower by ωB97M-V. Against eight measured equilibria, ωB97M-V's net reactions are 28 kJ/mol (109%) too favourable for the four in which HF replaces a borate's OH, and 6 (47%) off on average for the rest.", "smiles": "O + [NH2][Ga]([OH])([OH])<-[OH2] >> N + [OH][Ga]([OH])([OH])<-[OH2]", "free_energy_at_25_C_kJ_per_mol": {"ωB97M-V": 39.1, "PBE0-D3(BJ)": 43.1, "r²SCAN-D4": 40.7, "LC-ωPBE-D3(BJ)": 45.1, "CCSD(T)": 40.6, "ωB97M-V in C-PCM": 37.9}, "energy_without_thermal_terms_by_ωB97M-V_kJ_per_mol": 53.6}, "starts_in_the_search": 10715, "series": ["Ga(OH)₂(H₂O) bound to an element of group V, in which what changes is the group that leaves", "M(OH)₂(H₂O)–NH₂, in which what changes is the element M", "Ga(OH)₂(H₂O)–NH₂ with each etchant"], "structures_ang": {"the separate cluster": ["N -1.009 0.330 1.095", "Ga 0.373 -0.023 -0.336", "O 0.257 -1.812 -0.792", "O -0.131 1.220 -1.605", "O 2.028 0.350 0.393", "H -0.993 1.308 1.403", "H -1.960 0.133 0.764", "H -0.557 -2.003 -1.281", "H 0.431 1.177 -2.392", "H -0.851 -0.251 1.925", "H 2.411 -0.427 0.827"], "the reactants' complex": ["O 2.089 0.456 -0.647", "Ga 0.443 0.663 -1.477", "O 0.442 1.427 -3.154", "O -0.424 -0.980 -1.350", "N -0.633 1.942 -0.387", "O -2.440 -0.814 0.574", "O 1.602 -0.699 1.769", "O 0.509 -2.856 0.374", "O -0.685 0.668 2.229", "H 2.617 1.268 -0.671", "H 1.011 0.946 -3.773", "H -0.731 -1.301 -2.212", "H -0.734 1.016 3.131", "H -0.689 1.628 0.600", "H -1.592 2.028 -0.739", "H 1.244 -1.545 1.417", "H -1.787 -0.900 -0.158", "H 0.152 -2.215 -0.295", "H 1.870 -0.219 0.943", "H -1.941 -0.324 1.259", "H -0.275 -3.240 0.793", "H -0.223 2.882 -0.394", "H 0.174 0.169 2.167"], "saddle 1": ["O -0.842 0.576 -1.268", "Ga -0.510 -0.996 -0.353", "O 1.134 -1.228 0.469", "O -1.156 -2.584 -1.018", "N 1.160 -0.878 -2.889", "O -0.740 2.868 0.105", "O -1.646 -0.620 1.222", "O 1.798 0.493 2.417", "O -0.763 1.442 2.431", "H -0.235 0.510 -2.029", "H 1.850 -1.366 -0.168", "H -1.922 -2.441 -1.593", "H 0.188 1.181 2.529", "H 2.044 -0.363 -2.915", "H 0.775 -0.839 -3.836", "H -0.785 2.043 -0.457", "H -1.553 3.357 -0.093", "H -1.745 -1.363 1.841", "H -1.328 0.200 1.769", "H 2.044 -0.031 3.194", "H 1.600 -0.174 1.702", "H 1.402 -1.857 -2.720", "H -0.771 2.071 1.664"], "the products' complex": ["O 2.893 -1.054 -1.956", "Ga 1.372 -0.325 -1.187", "O 1.011 -1.080 0.499", "O 1.446 1.512 -0.849", "N -0.930 1.990 0.470", "O -1.505 -2.024 0.911", "O -2.327 -0.065 -0.914", "O 0.385 0.557 2.575", "O -0.067 -0.572 -2.348", "H 3.659 -0.979 -1.368", "H 1.664 -1.757 0.733", "H -0.042 2.001 -0.095", "H 1.625 2.013 -1.659", "H -0.678 1.608 1.403", "H -1.593 1.333 0.000", "H -1.696 -1.845 1.844", "H -0.569 -1.717 0.779", "H -2.219 -0.760 -0.227", "H -1.555 -0.237 -1.514", "H -0.107 0.014 3.208", "H 0.663 -0.072 1.857", "H -1.336 2.925 0.555", "H -0.092 -1.467 -2.718"]}, "run_times": ["search by a learned potential (OrbMol-v2) plus a model of solvation, 8 runs (11 to 23 atoms): 32 to 1,187 s each on 16 vCPUs (AMD EPYC, Intel Xeon).", "convergence of saddles, with the descents to their ends, by B3LYP-D4 in C-PCM water, in PySCF (23 atoms): 473 s on 8 vCPUs (Intel Xeon).", "relaxation of the lowest candidates by B3LYP-D4 in C-PCM water, in PySCF, 2 runs (23 atoms): 248 to 292 s each on 8 vCPUs (AMD EPYC, Intel Xeon).", "vibrations by B3LYP-D4 in C-PCM water, in PySCF, 3 runs (23 atoms): 385 to 515 s each on 16 vCPUs (AMD EPYC, Intel Xeon).", "def2-TZVPD single points in PySCF, in four functionals in SMD water, and in ωB97M-V also in C-PCM and a vacuum, 8 runs (3 to 23 atoms): 14 to 669 s each on 4 vCPUs (AMD EPYC, Intel Xeon).", "relaxation of the lowest candidates by B3LYP-D4 in C-PCM water, in PySCF, 5 runs (3 to 12 atoms): 17 to 157 s each on 4 vCPUs (AMD EPYC, Intel Xeon).", "vibrations by B3LYP-D4 in C-PCM water, in PySCF, 5 runs (3 to 12 atoms): 7 to 235 s each on 4 vCPUs (AMD EPYC, Intel Xeon).", "search by a learned potential (OrbMol-v2) plus a model of solvation, 3 runs (3 to 10 atoms): 10 to 220 s each on 4 vCPUs (AMD EPYC)."]}